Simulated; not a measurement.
{"formula": "CeZnSbO", "space_group": "P4/nmm", "property": "plasma frequency and Fermi velocity", "method": {"name": "r²SCAN", "program": "The DFT code and BoltzTraP2 26.3.1", "known_error": "In our tests on 28 metals, its plasma frequencies missed the measured ones by 13% in the median and were mostly too high, most of all in the magnets Fe and FeSn, at 1.7 and 2.6 times the measured."}, "notes": ["BoltzTraP2 interpolated the bands from 2486 irreducible k-points. The sums over the Fermi surface are at 300 K, without spin–orbit coupling, averaged over magnetic domains. The plasma frequency is Drude's, unscreened. All electrons are taken to have one mean free path λ, which isn't calculated. Correlations that make electrons heavier are left out.", "These are the figures of the magnetic order that is given, and can change much with that order.", "Where Ce's 4f states lie at the Fermi level, their correlation can make the real velocity and plasma frequency far lower.", "The remaining notes are on the crystal's structure and ground state.", "r²SCAN leaves the 4f electron of trivalent Ce at the Fermi level, which can make an insulator a metal. A partly filled 4f shell has several states in r²SCAN, and a calculation can end in one that is up to 0.1 eV per atom above the lowest.", "r²SCAN can give a metal moments that are too large, or that the real one lacks, and can choose the wrong order."], "caution": "Some of these results are doubtful; see the notes after them.", "structure": {"origin_choice": 2, "cell": {"a": 4.191, "c": 9.551}, "sites": [["Ce", "2c", 0.25, 0.25, 0.3809], ["Zn", "2a", 0.75, 0.25, 0], ["Sb", "2c", 0.25, 0.25, 0.8199], ["O", "2b", 0.75, 0.25, 0.5]], "relaxed_in": "r²SCAN", "starting_structure": "a calculated one from the Materials Project"}, "values": {"plasma_frequency_eV": 0.29, "rms_fermi_velocity_1e5_m_per_s": 1.73, "resistivity_times_mean_free_path_1e-16_ohm_m2": null, "lowest_plasma_frequency_eV": 0.1, "highest_plasma_frequency_eV": 0.34, "resistivity_times_mean_free_path_along_best_axis_1e-16_ohm_m2": null, "resistivity_times_mean_free_path_along_worst_axis_1e-16_ohm_m2": null, "spin_polarisation_of_current_percent": 49}, "ground_state": {"method": "r²SCAN", "program": "dft", "energy_above_hull_meV_per_atom": 0, "magnetic_order": "ferromagnetic", "kind_of_order_is_decided_in_this_method": false}, "notes_on_the_results": {"notes": ["The plasma frequency is 0.34 eV in the ab plane and 0.10 along c, with a root mean square of 0.29.", "The resistivity times λ is 1100 × 10⁻¹⁶ Ω m² in the ab plane and 4900 along c, with a harmonic mean of 1400. A product of over 999 isn't given as a value, since it is only rough, and the k-mesh's noise can make it far too low.", "The mean plasma frequency is 0.25 eV for the majority spin and 0.14 eV for the minority spin, which add in squares. In these sums the two spins have 0.02 and 0.00 states per eV and atom. With one relaxation time, the current's spin polarisation is 49%, in favour of the majority spin.", "A plasma frequency under 0.2 eV may be mostly the k-mesh's noise.", "In this method it has few carriers, whose number rests on a slight overlap of the bands, so these figures are only rough.", "The remaining notes are on the crystal's structure and ground state.", "The magnetic order is undecided, since the lowest states are too close to rank with confidence.", "A distortion to a lower symmetry strains the crystal by up to 0.4% and shifts atoms by up to 0.03 Å, which is averaged out in the structure that is given.", "The ground state's bands, in r²SCAN, touch or overlap only slightly, and that functional can close a real gap."]}, "run_times": {"this_property": ["r²SCAN single point with band energies, 9 runs (8 atoms, 576 k-points, spin-polarised): from 4.2 min (bands at 320 k-points) to 6.3 min (bands at 829 k-points) on 16 vCPUs (AMD EPYC), summing to 46 min.", "BoltzTraP2, band interpolation and Boltzmann transport, 4 runs (8 atoms, 9 bands): from 3 s (130 irreducible k-points) to 35 s (2,486 irreducible k-points) on 4 vCPUs (AMD EPYC), summing to 50 s.", "Together these used 12 vCPU-hours."]}}